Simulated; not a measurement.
{"formula": "SrLa2Te4", "space_group": "Cmcm", "property": "spin–orbit splittings at the band edges", "method": {"name": "r²SCAN with spin–orbit coupling", "program": "dft", "known_error": "In our tests on 11 semiconductors with no atom heavier than tellurium, r²SCAN's split-off energies were typically 5% under the measured ones (in Carrier and Wei, arXiv:cond-mat/0403409), while its gaps are usually too narrow, and its spin splittings have had only one test against measurement (Sakano et al., arXiv:1205.3005)."}, "notes": ["The bands, and so the gap, were made self-consistent with spin–orbit coupling, with no atom moved.", "The crystal has an inversion, which with time reversal keeps every level twofold, so no band's spins are split.", "Coordinates of k are in the reciprocal axes of the conventional cell.", "The remaining notes are on the crystal's structure and ground state.", "Without spin–orbit coupling, a narrow gap in r²SCAN+rVV10 of a compound of Sb, Te, Hg or Tl can be too wide as well as too narrow.", "With spin–orbit coupling a gap in r²SCAN+rVV10 is usually too narrow, so it needn't be nearer the real one than the gap without."], "caution": "Some of these results are doubtful; see the notes after them.", "values": {"r²SCAN_gap_without_the_coupling_eV": 1.11, "r²SCAN_gap_with_the_coupling_eV": 0.94, "valence_top_at": "Γ", "conduction_bottom_at": "zone-boundary point k = (0, 1, 0)", "valence_spin_splitting_meV": 0, "valence_spin_splitting_coefficient_α_eV_Å": 0, "conduction_spin_splitting_meV": 0, "conduction_spin_splitting_coefficient_α_eV_Å": 0}, "structure": {"cell": {"a": 4.563, "b": 15.027, "c": 15.546}, "sites": [["Sr", "4c", 0, 0.1147, 0.25], ["La", "8f", 0, 0.3655, 0.0701], ["Te", "4a", 0, 0, 0], ["Te", "4c", 0, 0.4587, 0.25], ["Te", "8f", 0, 0.2745, 0.6204]], "relaxed_in": "r²SCAN+rVV10", "starting_structure": "a calculated one from the Alexandria database"}, "ground_state": {"method": "r²SCAN+rVV10", "program": "dft", "energy_above_hull_meV_per_atom": 75, "magnetic_order": "none"}, "notes_on_the_results": {"notes": ["Without the coupling, the valence edge at Γ has three levels within 205 meV. With it, the second pair of levels there lies 131 meV lower than the first, and the third 393 meV lower. The closest fit to one threefold level has a split-off energy of 296 meV. That doesn't count as a value, since without the coupling another level lies only 168 meV beyond them, and may be among those pairs.", "Without the coupling, the conduction edge isn't a threefold level that lies clear of the other bands, so it gets no split-off energy.", "The remaining notes are on the crystal's structure and ground state.", "The crystal lies 75 meV per atom above another structure of this formula, one built by analogy in space group I-42d."]}, "run_times": {"this_property": ["r²SCAN single point, 2 runs (14 atoms): 10 s (24 k-points) and 19 s (80 k-points) on 4 vCPUs (AMD EPYC).", "r²SCAN single point with band energies (14 atoms, 24 k-points, bands at 28 k-points): 5 s on 16 vCPUs (AMD EPYC).", "r²SCAN single point with band energies, 2 runs (14 atoms, 24 k-points): 15 s (bands at 7 k-points) and 18 s (bands at 8 k-points) on 4 vCPUs (AMD EPYC).", "r²SCAN+SOC single point with band energies (14 atoms, 24 k-points, with a search for the band edges over many further k-points): 23 s on 16 vCPUs (Intel Xeon).", "Together these used 12 vCPU-minutes."]}}